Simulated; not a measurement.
{"formula": "GeSe", "space_group": "R-3m", "property": "lattice thermal conductivity", "of": {"temperature_K": 300}, "method": {"name": "the phonons' Boltzmann equation with three-phonon, four-phonon and isotope scattering, and wave-like tunnelling between branches, on forces from r²SCAN+rVV10", "program": "The DFT code, phono3py 4.13 and FourPhonon 1.3, with our own scripts for the force constants", "known_error": "In our test of r²SCAN+rVV10 near 300 K on 14 crystals of layers or chains, and none of molecules, it was typically a factor of 1.4 from the measured value, and mostly too high."}, "notes": ["The conductivity is a mean over directions, for the perfect lattice as it is at 0 K, whether or not that survives to this temperature.", "The force constants were fitted to the forces in 108 randomly displaced supercells, without the long-range forces of Born charges, for which the crystal's gap in r²SCAN+rVV10 is too narrow.", "Across weak bonds the value is the least sure: in three layered crystals, other random supercells moved it by 11 to 24%, and the ratio of the best direction to the worst by up to 37%.", "The strongest bonds set the cubic forces' share, which says little of a loosely held atom.", "The carriers' medians are weighted by the heat that each mode carries, and that of the free path needn't be the product of the other two. These medians follow whichever modes still carry the heat, so more scattering can raise them.", "The carriers' speed along a direction is only its part that way, and the figures that name no direction are of the mean.", "Branches are counted from the lowest at each wavevector.", "The phonons' mesh has 3,969 wavevectors, and a listed mode's share of the heat is that of all its equivalent wavevectors together. The modes nearest Γ also stand for the longer waves that the mesh misses, so their shares, and those of the lowest frequencies, depend on the mesh.", "Tunnelling between branches is in the conductivity, and is left out of the shares of the heat and of the medians.", "The grains' walls are taken to scatter every phonon. The values by axis within one grain include tunnelling.", "Wavevectors q are in the reciprocal axes of the conventional cell."], "caution": "Some of these results are doubtful; see the notes after them.", "structure": {"cell": {"a": 3.757, "c": 23.292}, "sites": [["Ge", "6c", 0, 0, 0.1252], ["Se", "6c", 0, 0, 0.4012]], "relaxed_in": "r²SCAN+rVV10", "starting_structure": "a calculated one from the Alexandria database"}, "values": {"conductivity_W_per_m_K": 5.5, "conductivity_by_axis_W_per_m_K": {"a": 7.7, "b": 7.7, "c": 1.1}, "isotopically_pure_conductivity_W_per_m_K": 5.6, "conductivity_in_100_nm_grains_W_per_m_K": 3.9, "conductivity_by_axis_within_one_100_nm_grain_W_per_m_K": {"a": 5.5, "b": 5.5, "c": 0.52}, "frequency_below_which_heat_is_carried_in_100_nm_grains_cm-1": {"50%": 63, "90%": 113}, "percent_of_heat_by_the_lowest_three_branches_in_100_nm_grains": 76, "lattice_thermal_diffusivity_mm2_per_s": 3.3, "isochoric_heat_capacity_MJ_per_m3_K": 1.67, "heat_carriers": {"median_free_path_nm": 29, "median_speed_km_per_s": 2.0, "median_lifetime_ps": 12, "percent_of_heat_capacity_that_carries_half_the_heat": 3.1}, "heat_carriers_along_the_best_direction": {"median_speed_km_per_s": 1.7, "median_lifetime_ps": 11, "percent_of_heat_capacity_that_carries_half_the_heat": 2.3}, "heat_carriers_along_the_worst_direction": {"median_speed_km_per_s": 1.3, "median_lifetime_ps": 64, "percent_of_heat_capacity_that_carries_half_the_heat": 0.08}, "frequency_below_which_heat_is_carried_cm-1": {"50%": 50, "90%": 104}, "percent_of_heat_by_frequency_cm-1": {"0 to 20": 11, "20 to 40": 28, "40 to 60": 21, "60 to 80": 14, "80 to 100": 15, "100 to 120": 6, "120 to 140": 0, "140 to 160": 1, "160 to 180": 1, "over 180": 4}, "percent_of_heat_by_branch": {"1": 32, "2": 25, "3": 24, "4": 4, "5": 5, "6": 4, "7 to 12": 6}, "modes_that_carry_the_most_heat": [{"branch": 3, "at": "q = (1/21, 0, 0)", "equivalent_wavevectors": 6, "frequency_cm-1": 21, "speed_km_per_s": 4.4, "lifetime_ps": 49, "percent_of_heat": 2.1}, {"branch": 3, "at": "q = (0, 1/21, 1/3)", "equivalent_wavevectors": 6, "frequency_cm-1": 21, "speed_km_per_s": 4.0, "lifetime_ps": 59, "percent_of_heat": 1.9}, {"branch": 2, "at": "q = (1/21, 0, 0)", "equivalent_wavevectors": 6, "frequency_cm-1": 13, "speed_km_per_s": 2.8, "lifetime_ps": 110, "percent_of_heat": 1.9}, {"branch": 2, "at": "q = (1/21, 0, 1/3)", "equivalent_wavevectors": 6, "frequency_cm-1": 13, "speed_km_per_s": 2.4, "lifetime_ps": 120, "percent_of_heat": 1.4}, {"branch": 3, "at": "q = (1/21, 1/21, 1/3)", "equivalent_wavevectors": 12, "frequency_cm-1": 37, "speed_km_per_s": 4.0, "lifetime_ps": 27, "percent_of_heat": 1.4}, {"branch": 3, "at": "q = (1/21, 0, 1/3)", "equivalent_wavevectors": 6, "frequency_cm-1": 24, "speed_km_per_s": 4.1, "lifetime_ps": 37, "percent_of_heat": 1.2}, {"branch": 3, "at": "q = (0, 0, 1/3)", "equivalent_wavevectors": 2, "frequency_cm-1": 11, "speed_km_per_s": 2.2, "lifetime_ps": 280, "percent_of_heat": 1.2}, {"branch": 1, "at": "q = (1/21, 0, 1/3)", "equivalent_wavevectors": 6, "frequency_cm-1": 11, "speed_km_per_s": 1.7, "lifetime_ps": 150, "percent_of_heat": 0.9}], "heat_capacity_weighted_anharmonic_linewidth_percent_of_frequency": 1.6, "cubic_forces_at_classical_thermal_displacements_percent_of_harmonic": 20, "four_phonon_percent_of_heat_carrying_phonons_scattering": 7, "tunnelling_percent_of_conductivity": 2}, "measured": ["Measured on GeSe (Pnma): thermal conductivity 2.2 W/(m K) (polycrystal, 300 K).", "Measured on GeSe (Pnma): thermal conductivity 1.57 W/(m K) (polycrystal, 94% dense, 300 K, laser flash).", "Measured on GeSe (Pnma): thermal conductivity 2.5 W/(m K) (300 K)."], "ground_state": {"method": "r²SCAN+rVV10", "program": "dft", "energy_above_hull_meV_per_atom": 0, "magnetic_order": "none"}, "notes_on_the_results": {"notes": ["The conductivity would be 8% higher without four-phonon scattering, and 5% lower in the relaxation-time approximation.", "Our own correction for the longest sound waves, which phono3py's mesh samples poorly, gives 6% of the conductivity.", "By the fitted force constants, the lowest optical mode at Γ is 69 cm⁻¹, moving the atoms mostly perpendicular to c, with 59% of its kinetic energy on Ge and 41% on Se; and the lowest mode of the waves that double the cell, at q = (0, 0, 3/2), is 19 cm⁻¹, moving the atoms mostly perpendicular to c, with 50% of its kinetic energy on Ge and 50% on Se. Under 40 cm⁻¹ the fit can be off by tens of cm⁻¹, and can hide a weak instability. A mode can be low because its atoms are heavy, so these shares needn't show which atom is held most loosely.", "A separate calculation of its harmonic spectrum, by frozen waves, found no imaginary mode at its own wavevectors.", "The remaining notes are on the crystal's structure and ground state.", "In r²SCAN+rVV10, a gap as narrow as this crystal's is often half the real one, or less."]}, "run_times": {"this_property": ["Drawing of randomly displaced supercells: 1 s on 4 vCPUs (AMD EPYC).", "r²SCAN+rVV10 single point, 112 runs: from 10 s (16 atoms, 48 k-points) to 54 s (32 atoms, 72 k-points) on 16 vCPUs, summing to 40 min.", "phono3py and FourPhonon, phonon Boltzmann transport with three-phonon scattering and randomly sampled four-phonon processes, after a fit of force constants to given forces (4 atoms, 3,969 three-phonon q-points): 8.8 min on 16 vCPUs (AMD EPYC).", "Together these used 13 vCPU-hours."]}}